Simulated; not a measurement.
{"material": "amorphous Ge₂₂As₂₀Se₂₉Te₂₉", "family": "selector and phase-change alloys", "design": {"base": "Ge", "second": "Se", "second_percent": 29, "third": "Te", "third_percent": 29, "fourth": "As", "fourth_percent": 20}, "nominal_atomic_percent": {"As": 20.0, "Ge": 22.0, "Se": 29.0, "Te": 29.0}, "method": "One cell of this glass, which learned potentials quenched from the melt and DFT then relaxed. One cell's values scatter about the glass's. The melts were cooled under a load, which was chosen to bring six trial glasses near their measured densities. So fast a quench leaves more disorder than a real glass has, and the composition may really crystallise or unmix. VASP then calculated the cells in r²SCAN+rVV10 at one k-point, without spin. A cell counts as relaxed if no force is over 0.15 eV/Å. A learned potential proposes how the ions follow a strain or a field, and directions in which it slides are pinned. That can leave one cell's modulus a fifth too high. The moduli are Voigt's averages, an upper bound. Neighbours are counted within 0.4 Å of the sum of their covalent radii but not across four-membered rings, and their means are over the atoms. The mean bond length averages each kind of bond's median. The formation energy is from the elements' crystals and molecules, whose runs had their own cutoff and k-meshes, with no correction. The electrons' responses are plain r²SCAN's. The spectrum is of independent electrons on a finer mesh, with the empty bands raised by HSE06's shift. Tauc's line is fitted where α is 100,000 to 400,000 per cm. The index is at 1550 nm, from that spectrum alone. The index leaves out the defects' absorption, below the Tauc gap or under 0.25 eV in r²SCAN. A nearly gapless cell's index can be a fifth from the others'.", "check_against_measurements": {"summary": "Against measurements on chalcogenide films and glasses, this method's mean error, and its root-mean-square error in a change, were: density 3% low and 4% (32 cases, and 1 with no value); Young's modulus 14% low and 20% (32 cases); index 7% high and 11% (18 cases); dielectric constant κ 4% high and 24% (8 cases, and 2 with no value); Tauc gap 22% low and 29% (27 cases). Over amorphous materials of all sorts, they were 1% high and 2% for 50 bond lengths, and 1% high and 13% for 53 coordination numbers. Between like materials the Tauc gap did no better than predicting no change. There were too few cases to judge dielectric constant κ. No formation energy or thermal conductivity was compared.", "properties": {"density": {"bar": "met", "least_change_taken_as_resolved": "10%"}, "Young's modulus": {"bar": "missed, with an error in a change of 20%, against a bar of 13% and 44% for predicting no change", "least_change_taken_as_resolved": "22%"}, "refractive index": {"bar": "missed, with an error in a change of 11%, against a bar of 3.5% and 22% for predicting no change", "least_change_taken_as_resolved": "13%"}, "mean bond length": {"bar": "missed, with an error in a change of 2.7% among films, against a bar of 2% and 22% for predicting no change", "least_change_taken_as_resolved": "4%"}, "mean coordination number": {"bar": "missed, with an error in a change of 13% (15% among films), against a bar of 10% and 69% for predicting no change", "least_change_taken_as_resolved": "17%"}}, "failed": {"Tauc gap, between like materials": "an error in a change of 29%, against a bar of 9% and 24% for predicting no change"}}, "atoms_in_the_cell": {"As": 20, "Ge": 22, "Se": 29, "Te": 29}, "density_g_per_cm3": 4.749, "youngs_modulus_gpa": 15.729, "mean_coordination": 2.64, "mean_bond_length_angstrom": 2.515, "formation_energy_ev_per_atom": -0.02, "static_dielectric_constant": 14.428, "refractive_index": 3.274, "tauc_gap_ev": 0.917, "bulk_modulus_gpa": 13.824, "shear_modulus_gpa": 6.002, "electronic_dielectric_constant": 9.618, "hse06_gap_between_levels_at_gamma_ev": 1.029, "failures": [], "structure_from_the_learned_potential": {"cubic_cell_side_angstrom": 14.655, "positions_angstrom": {"As": [[4.76, 1.494, 5.727], [9.6, 1.621, 10.493], [12.488, 13.437, 6.322], [14.027, 0.272, 5.093], [1.477, 0.322, 12.816], [10.759, 7.693, 12.053], [5.395, 4.695, 0.914], [14.134, 11.979, 7.501], [3.904, 8.062, 13.905], [2.433, 6.596, 6.87], [0.974, 10.653, 2.852], [2.916, 5.981, 10.37], [3.354, 1.468, 13.879], [1.761, 10.274, 5.23], [12.297, 8.986, 1.508], [2.365, 12.638, 13.043], [12.989, 8.774, 11.963], [8.485, 11.415, 7.645], [7.209, 13.82, 3.813], [9.787, 8.286, 3.712]], "Ge": [[10.952, 6.033, 3.984], [7.837, 1.636, 8.749], [8.534, 3.02, 14.212], [6.463, 9.55, 4.593], [14.16, 4.951, 4.28], [1.241, 2.904, 10.403], [10.991, 1.662, 6.913], [1.937, 6.427, 1.775], [0.954, 6.171, 8.823], [13.77, 13.792, 2.902], [6.747, 9.775, 8.363], [10.886, 13.67, 12.913], [13.9, 12.135, 11.836], [3.777, 2.43, 2.835], [11.173, 0.288, 0.39], [10.168, 13.504, 2.106], [4.957, 10.429, 11.894], [2.354, 3.709, 13.778], [9.568, 7.797, 8.725], [12.904, 6.847, 0.499], [8.964, 4.546, 6.76], [12.335, 10.153, 13.993]], "Se": [[14.127, 11.66, 14.163], [1.34, 0.54, 10.411], [12.461, 0.33, 8.193], [11.579, 5.852, 13.393], [3.08, 10.032, 1.815], [2.981, 9.102, 11.873], [8.858, 0.554, 6.882], [7.566, 8.18, 9.919], [10.311, 11.47, 13.748], [12.531, 6.154, 5.745], [12.407, 5.131, 2.17], [12.828, 14.233, 11.628], [4.746, 12.675, 12.76], [12.381, 10.714, 10.711], [10.944, 6.403, 10.02], [5.337, 8.975, 6.593], [2.892, 0.752, 4.458], [7.461, 7.641, 3.493], [9.007, 6.913, 6.61], [4.055, 4.34, 4.483], [9.418, 0.147, 3.938], [10.624, 2.592, 0.591], [0.501, 4.072, 12.35], [5.421, 11.217, 9.695], [9.949, 8.607, 1.349], [10.773, 3.719, 8.081], [1.298, 12.978, 2.396], [13.439, 0.624, 1.038], [4.178, 6.891, 8.547]], "Te": [[8.409, 11.233, 5.03], [7.887, 5.396, 0.543], [5.732, 0.19, 9.317], [4.541, 6.897, 2.085], [0.715, 7.334, 3.816], [5.527, 13.76, 6.772], [1.517, 11.939, 10.639], [2.169, 4.064, 6.199], [14.297, 3.902, 8.616], [11.978, 11.887, 3.041], [7.891, 12.416, 1.602], [8.742, 14.015, 11.472], [14.309, 8.282, 9.193], [1.336, 3.9, 1.524], [4.395, 5.433, 13.163], [1.792, 12.619, 6.42], [8.563, 3.715, 11.725], [0.763, 7.434, 14.325], [10.669, 10.007, 7.901], [9.202, 4.065, 4.222], [6.798, 3.894, 7.978], [3.682, 3.522, 9.851], [12.122, 2.018, 4.564], [6.87, 1.115, 14.644], [5.443, 2.046, 12.393], [6.443, 1.794, 3.676], [13.915, 9.811, 5.997], [4.833, 11.195, 3.285], [6.368, 8.978, 13.532]]}}, "structure_relaxed_by_dft": {"cubic_cell_side_angstrom": 14.702, "positions_angstrom": {"As": [[4.655, 1.539, 5.893], [9.6, 1.732, 10.533], [12.462, 13.487, 6.288], [14.016, 0.258, 5.041], [1.462, 0.193, 13.021], [11.367, 7.891, 11.955], [5.537, 4.672, 1.027], [14.138, 11.987, 7.378], [3.891, 7.977, 13.984], [2.399, 6.502, 7.007], [1.119, 10.658, 2.687], [2.827, 6.0, 10.575], [3.295, 1.361, 14.168], [1.811, 10.368, 5.092], [12.315, 9.173, 1.488], [2.389, 12.509, 13.189], [13.691, 8.684, 11.48], [8.655, 11.41, 7.76], [7.142, 13.876, 3.787], [9.822, 8.426, 3.714]], "Ge": [[10.887, 6.125, 3.967], [7.903, 1.604, 8.72], [8.577, 3.137, 14.193], [6.54, 9.697, 4.735], [14.115, 5.05, 4.282], [1.258, 2.805, 10.598], [10.979, 1.68, 6.853], [1.953, 6.413, 1.908], [0.908, 6.014, 8.939], [13.766, 13.814, 2.844], [6.902, 9.795, 8.501], [10.923, 13.699, 12.87], [13.959, 12.142, 11.871], [3.857, 2.611, 2.879], [11.157, 0.294, 0.27], [10.066, 13.518, 1.932], [4.996, 10.367, 11.98], [2.307, 3.634, 13.968], [9.709, 7.707, 8.742], [12.914, 6.983, 0.537], [8.948, 4.55, 6.706], [12.238, 10.049, 13.813]], "Se": [[14.062, 11.613, 14.166], [1.499, 0.447, 10.612], [12.451, 0.36, 8.154], [11.764, 5.976, 13.379], [3.332, 10.197, 1.752], [3.024, 9.035, 11.911], [8.867, 0.533, 6.813], [7.775, 8.211, 10.02], [10.263, 11.549, 13.698], [12.473, 6.228, 5.727], [12.377, 5.236, 2.164], [12.847, 14.205, 11.526], [4.757, 12.611, 12.85], [12.585, 10.659, 10.663], [11.058, 6.299, 10.006], [5.447, 9.057, 6.74], [2.87, 0.901, 4.422], [7.469, 7.838, 3.513], [8.972, 6.917, 6.633], [3.948, 4.542, 4.528], [9.334, 0.221, 3.705], [10.756, 2.654, 0.285], [0.46, 3.991, 12.517], [5.629, 11.268, 9.872], [9.96, 8.775, 1.357], [10.786, 3.741, 8.014], [1.263, 13.04, 2.292], [13.406, 0.643, 1.029], [4.105, 6.912, 8.75]], "Te": [[8.448, 11.437, 5.146], [7.986, 5.503, 0.524], [5.76, 0.243, 9.396], [4.587, 6.911, 2.089], [0.853, 7.339, 4.015], [5.392, 13.86, 6.889], [1.582, 11.928, 10.745], [2.147, 3.992, 6.297], [14.343, 3.712, 8.765], [11.905, 11.993, 2.991], [7.759, 12.357, 1.626], [8.745, 14.158, 11.505], [14.225, 8.163, 8.94], [1.26, 3.888, 1.676], [4.43, 5.301, 13.324], [1.708, 12.714, 6.279], [8.269, 3.731, 11.679], [0.796, 7.535, 14.546], [10.791, 9.905, 7.842], [9.136, 4.121, 4.148], [6.796, 3.821, 7.897], [3.659, 3.555, 10.069], [12.063, 1.986, 4.475], [6.989, 1.211, 0.14], [5.376, 1.928, 12.656], [6.413, 1.859, 3.931], [13.913, 10.029, 5.593], [4.758, 11.321, 3.577], [6.363, 8.872, 13.622]]}}, "run_times": ["melt and quench on a learned NEP in LAMMPS, and an anneal on PET-MAD-S 1.6, 6 runs (100 atoms): 904 to 1,008 s each on 4 vCPUs (AMD EPYC).", "r²SCAN+rVV10 relaxation in VASP, 6 runs (100 atoms): 544 to 1,327 s each on 16 vCPUs (AMD EPYC, Intel Xeon).", "r²SCAN response to a field in VASP, 3 runs (100 atoms): 1,402 to 1,960 s each on 16 vCPUs (AMD EPYC, Intel Xeon).", "r²SCAN+rVV10 force constants in VASP, 3 runs (100 atoms): 400 to 593 s each on 16 vCPUs (AMD EPYC, Intel Xeon).", "r²SCAN+rVV10 elastic constants in VASP, 6 runs (100 atoms): 663 to 1,192 s each on 16 vCPUs (AMD EPYC, Intel Xeon).", "HSE06 levels in VASP, 4 runs (100 atoms): 160 to 277 s each on 16 vCPUs (AMD EPYC, Intel Xeon).", "r²SCAN optical spectrum in VASP, 4 runs (100 atoms): 349 to 991 s each on 16 vCPUs (AMD EPYC, Intel Xeon).", "r²SCAN response to a field in VASP, with no result: 87 s on 16 vCPUs (AMD EPYC)."]}